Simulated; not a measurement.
{"formula": "Cu3Ag5", "space_group": "P4mm", "property": "relaxed structure and formation energy", "method": {"name": "r²SCAN", "program": "dft", "known_error": "On alloys and other crystals with few anions or none in our tests, it missed measured formation enthalpies by 0.05 eV per atom and volumes by 1.5% on average. Its competing phases and elements may have used any of our builds. Put on one zero, their energies agreed within 0.13 meV per atom in nine of ten, but about one magnetic run in fifty ended in another state."}, "notes": ["A learned potential took the relaxation's first steps, and DFT finished it. No distortion of lower symmetry was looked for, except any that an order of spins or orbitals brings, so the crystal may be unstable against one.", "The hull is built from a list of measured and predicted phases of these elements, in the same method. Most of those were relaxed by a learned potential and then loosely by DFT, which in a few left the potential's cell as it was.", "In our tests the cohesive energies of 22 transition metals missed by 0.4 eV per atom on average, and a compound carries its elements' errors in proportion.", "The states at the Fermi level are averaged over about 0.1 eV.", "A label such as Cu1 counts that element's sites, in the structure's order.", "The formation energy is relative to fcc Cu and fcc Ag."], "caution": "Some of these results are doubtful; see the notes after them.", "values": {"formation_energy_eV_per_atom": 0.071, "energy_above_hull_meV_per_atom": 71, "cohesive_energy_eV_per_atom": 3.18, "band_gap_eV": 0.0, "states_at_fermi_level_per_eV_per_atom": 0.27, "unenhanced_sommerfeld_coefficient_mJ_per_K2_per_mol_of_atoms": 0.64, "density_g_per_cm3": 10.03, "volume_Å3_per_atom": 15.11, "magnetic_order": "none", "dimensions_of_bonding": 3, "is_polar": true, "nearest_neighbours_Å": {"Cu–Cu": 2.46, "Cu–Ag": 2.69, "Ag–Ag": 2.86}, "neighbours": {"Cu1 and Cu3": "8 Cu (4 at 2.46 and 4 at 2.86 Å) and 4 Ag at 2.69 Å", "Cu2": "8 Ag at 2.69 Å and 4 Cu at 2.86 Å [cuboctahedron]", "Ag1, Ag3, Ag4 and Ag5": "4 Cu at 2.69 Å and 8 Ag at 2.86 to 2.92 Å", "Ag2": "12 Ag (4 at 2.86, 4 at 2.91 and 4 at 2.92 Å) [cuboctahedron]"}, "lowest_mixture_of_other_formulas": [{"formula": "Ag", "share_of_atoms": 0.625}, {"formula": "Cu", "share_of_atoms": 0.375}], "energy_above_that_mixture_meV_per_atom": 71}, "structure": {"cell": {"a": 2.86, "c": 14.781}, "sites": [["Cu", "1a", 0, 0, 0], ["Cu", "1a", 0, 0, 0.4763], ["Cu", "1b", 0.5, 0.5, 0.0943], ["Ag", "1a", 0, 0, 0.2144], ["Ag", "1a", 0, 0, 0.738], ["Ag", "1b", 0.5, 0.5, 0.3567], ["Ag", "1b", 0.5, 0.5, 0.5958], ["Ag", "1b", 0.5, 0.5, 0.88]], "relaxed_in": "r²SCAN", "before_relaxation": {"source": "a calculated one from the Open Quantum Materials Database", "space_group": "P4mm", "cell": {"a": 2.88, "c": 15.085}, "sites": [["Cu", "1a", 0, 0, 0], ["Cu", "1a", 0, 0, 0.4782], ["Cu", "1b", 0.5, 0.5, 0.0959], ["Ag", "1a", 0, 0, 0.2162], ["Ag", "1a", 0, 0, 0.7387], ["Ag", "1b", 0.5, 0.5, 0.3582], ["Ag", "1b", 0.5, 0.5, 0.5978], ["Ag", "1b", 0.5, 0.5, 0.8798]]}}, "notes_on_the_results": {"notes": ["Another structure of this formula, one from OQMD in space group P4/mmm, lies 25 meV per atom below the crystal. That structure has a formation energy of 0.046 eV per atom and 15.1 Å³ per atom, and is listed with 8 atoms in its primitive cell. On its own mesh of k-points, that structure's gap is zero in r²SCAN.", "No lower state came from starting with parallel spins."]}, "run_times": {"relaxation_and_ground_state": ["The learned potential PET-MAD, first guess at the structure, which DFT may not use (8 atoms): 11 s on 4 vCPUs (Intel Xeon).", "r²SCAN single point, 5 runs (8 atoms): from 11 s to 25 s (both of those: 288 k-points, spin-polarised, light settings) on 4 vCPUs, summing to 82 s.", "r²SCAN relaxation (8 atoms, 324 k-points, 4 steps): 37 s on 4 vCPUs (Intel Xeon).", "r²SCAN relaxation (8 atoms, 864 k-points, 6 steps): 16 s on 16 vCPUs (Intel Xeon).", "r²SCAN single point with band energies (8 atoms, 392 k-points, bands at 198 k-points): 25 s on 4 vCPUs (AMD EPYC).", "Together these used 15 vCPU-minutes."]}}